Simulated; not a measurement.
{"property": "the formation energy and dipole of a step, from a vicinal face", "crystal": "fcc Rh", "terrace": "(110)", "step": "the step along [1-10]", "vicinal_face": "(3 3 -1)", "PBEsol_sizes_ang": {"terraces' width": 5.66, "step's period": 2.67, "step's height": 1.33}, "series": ["The step along [1-10] on Rh(110), by the terraces' width", "The step along [1-10] between (110) terraces, on the (3 3 -1) faces of fcc crystals, by the crystal"], "method": "Plane-wave PAW DFT in VASP 6.6.1, in r²SCAN+rVV10, PBEsol, RPBE and LDA, with the dataset Rh (made for PBE), a cutoff of 400 eV and 0.3 eV of first-order Methfessel–Paxton smearing, from which the energies are extrapolated to none. In rVV10, b is 11.95. PBEsol relaxed the atoms, keeping their symmetry, until no force passed 0.009 eV/Å, with rough real-space projectors and 48 k-points in the whole zone. Each method's energy is a single point on that structure, stretched to the method's own bulk lattice, on 260 k-points in PBEsol and as dense a mesh in the others. Each slab's energy includes a small correction for the truncation of its Ewald sum. The runs have no spin. There is no spin–orbit, zero-point or thermal term. No reconstruction was tried, though some real faces and edges have one.", "definitions": "A vicinal face is a regular staircase of terraces and steps, each one layer high. The step's energy is the face's energy less that of its terraces, for each period or length of step, so it includes the steps' interaction at this spacing. The terraces' part is read from a straight line through the energies of relaxed flat slabs of 6 to 19 layers, whose single points have 1080 k-points, at as many Rh atoms for the area projected on the terrace. That fit, and the mean that gives the terrace's work function, weight the thicker slabs more. The dipole is the fall in the work function from the flat terrace's, times the face's area for each period of step and the vacuum's permittivity, and is positive with its positive end outward. Each slab was cut from the bulk crystal with a centre of inversion, so that its two faces are alike, and no atom is held. Lengths are in Å, and atoms are listed from the outermost in. Neighbours are those within 3.20 Å as cut. An atom's move and the mean change in its distances to them are from the slab as cut. Its d centre is the mean energy of its filled d states, relative to the Fermi level.", "known_errors": "This method missed our check against 13 measured step energies, some of which are free energies at high temperature. r²SCAN+rVV10's median error was 17% (PBEsol 11%, LDA 14%, RPBE 41%), within our mark of 20%, but only 61% of clearly different pairs came in the right order, where we asked for 80%. Its eight values on Cu, Ag, Pt and Pb were all within 20%, and two on TiN(100) within 31%. On Nb(110) it was five times the measured value, whose surface probably held oxygen. Its dipoles were 28% under the measured one on Cu(111), and 76% under on Pt(111). In PBEsol tests, steps' energies on Cu(111), Cu(100), Ru(0001), Mo(110) and Ir(111) stayed within ±1.5% in slabs 16 to 24 Å thick. Al's were up to 17% higher at 18 Å than at 24 Å with a denser k-mesh and wider smearing, and their dipoles were up to 3.5 times as large, or of the other sign. From 24 to 36 Å, four of Al's then stayed within ±3%, though their dipoles still moved by 10 to 28%. One on Ir(110) varied by ±9% from 18 to 30 Å, one on Pb(100) by ±10% from 18 to 24 Å, and one on Pb(111) by ±13% from 18 to 36 Å. On wide terraces of Cu and Ag, a k-mesh 1.7 times as dense each way moved them by 1 to 3%. Relaxing in each method moved those on Cu, Ru, Mo and TiN(100) by at most 0.5%. None of 13 steps found a lower structure when shaken in a cell twice as long.", "step_energy_meV_per_period": {"r²SCAN+rVV10": 19, "PBEsol": 6, "RPBE": -1, "LDA": 6}, "step_energy_meV_per_ang": {"r²SCAN+rVV10": 7.0, "PBEsol": 2.2, "RPBE": -0.4, "LDA": 2.2}, "changes_in_PBEsol's_energy_per_period_in_numerical_checks": {"a slab about 13 Å thick in place of 18": "+9 meV", "a k-mesh about 1.25 times as coarse each way": "-1 meV", "the two flat slabs of the nearest thicknesses in place of the line through all": "-1 meV"}, "trial_with_spin": "In r²SCAN+rVV10, on the relaxation's k-mesh and begun with 1 μB on each transition-metal atom, the thinner slab kept up to 0.58 μB on an atom, and changed in energy by -8 meV for each period of step, with its terrace and all that lies beneath.", "vicinal_face's_surface_energy_J_per_m2": {"r²SCAN+rVV10": 2.945, "PBEsol": 2.806, "RPBE": 2.084, "LDA": 3.011}, "vicinal_face's_work_function_eV": {"r²SCAN+rVV10": 4.79, "PBEsol": 4.85, "RPBE": 4.56, "LDA": 5.11}, "step_dipole_debye_per_period": {"PBEsol": -0.065, "LDA": -0.062}, "change_in_PBEsol's_dipole_on_the_thinner_slab": "-0.013 debye (20%)", "in_PBEsol": {"missing_neighbours_per_period_beyond_the_terraces'": 0.0, "estimate_from_the_terrace's_energy_and_square_roots_of_neighbour_counts_meV_per_period": -35, "fall_in_the_step's_energy_by_relaxation_meV_per_period": -6, "slab": {"face": "(3 3 -1)", "atoms": {"Rh": 20}, "thickness_in_the_terrace's_layers": 13.3, "cell_ang": [[2.669, 0.0, 0.0], [1.334, 5.816, 0.0], [0.0, 0.0, 28.5]], "upper_face's_atoms_that_lack_neighbours": ["Rh at 0.00 0.05 22.34; 7 neighbours; moved by +0.00 +0.05 -0.14; bonds -2.0%; d centre -2.35 eV", "Rh at 1.33 2.15 21.55; 9 neighbours; moved by +0.00 +0.01 -0.06; bonds -1.3%; d centre -2.69 eV", "Rh at 2.67 4.26 20.77; 11 neighbours; moved by +0.00 -0.02 +0.03; bonds -0.3%; d centre -2.96 eV"]}}, "terrace's_surface_energy_J_per_m2": {"r²SCAN+rVV10": 3.007, "PBEsol": 2.876, "RPBE": 2.143, "LDA": 3.087}, "terrace's_work_function_eV": {"r²SCAN+rVV10": 4.63, "PBEsol": 4.69, "RPBE": 4.4, "LDA": 4.96}, "bulk_lattices_ang": {"r²SCAN+rVV10": {"a": 3.795}, "PBEsol": {"a": 3.774}, "RPBE": {"a": 3.848}, "LDA": {"a": 3.754}}, "doubts": ["Some of these results are doubtful; see the notes after them."], "notes_on_the_results": {"doubts": ["A numerical check moves PBEsol's 6 meV by 9 meV, so the values may be off by about as much.", "In r²SCAN+rVV10, spin lowers the thinner slab by 8 meV for each period of step, so that method's values, which are without spin, aren't of its lowest state. The other methods weren't tried with spin."]}, "run_times": ["r²SCAN+rVV10 fit of a bulk lattice, in VASP (1 atoms): 94 s on 16 vCPUs (AMD EPYC).", "PBEsol fit of a bulk lattice, in VASP (1 atoms): 28 s on 16 vCPUs (Intel Xeon).", "RPBE fit of a bulk lattice, in VASP (1 atoms): 28 s on 16 vCPUs (AMD EPYC).", "LDA fit of a bulk lattice, in VASP (1 atoms): 46 s on 16 vCPUs (AMD EPYC).", "PBEsol relaxation of a slab, in VASP, 16 runs (6 to 20 atoms): 122 to 2,265 s each on 16 vCPUs (AMD EPYC, Intel Xeon).", "r²SCAN+rVV10 single point of a slab, in VASP, 17 runs (6 to 20 atoms): 110 to 4,604 s each on 16 vCPUs (AMD EPYC, Intel Xeon).", "PBEsol single point of a slab, in VASP, 17 runs (6 to 20 atoms): 206 to 2,287 s each on 16 vCPUs (AMD EPYC, Intel Xeon).", "RPBE single point of a slab, in VASP, 15 runs (6 to 20 atoms): 170 to 1,682 s each on 16 vCPUs (AMD EPYC).", "LDA single point of a slab, in VASP, 15 runs (6 to 20 atoms): 179 to 2,414 s each on 16 vCPUs (AMD EPYC, Intel Xeon)."]}